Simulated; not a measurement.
{"formula": "BaSr3Zr4O12", "space_group": "Pm", "property": "Seebeck coefficient against doping and temperature", "of": {"carriers": "electrons"}, "method": {"name": "Boltzmann equation at a constant relaxation time, on HSE06's bands with spin–orbit coupling, as our own script fitted them to its levels and r²SCAN's", "program": "The DFT code and BoltzTraP2 26.3.1", "known_error": "In our only tests with gaps over 1 eV in r²SCAN, on three oxides and TiCoSb, whose gaps reach 2.2 eV, it fell short of all 14 measured coefficients, typically by a third. Our checks add no k-points between the lines that a note describes, so a value can occasionally be off by several times what they show, above all where many bands cross near an edge, as in a supercell."}, "notes": ["Each mass is that of one parabolic band with as many electrons and the same conductivity or Seebeck coefficient.", "The values without an axis are for grains of all orientations side by side. In so low a symmetry the axes are the conductivity's principal ones, which are found anew at each doping and temperature.", "While one sign of carrier conducts, the coefficient depends on how the relaxation time changes with energy, and not on its length. The second set of values has scattering in proportion to the density of states, which in doped crystals missed measurements by more, nearly always falling short, and sometimes had the wrong sign.", "Doping only moves the Fermi level in the static crystal's bands, which is crude at 10²¹ per cm³. Phonon drag and polarons are left out, and whether the crystal can be so doped or so heated isn't calculated.", "The remaining notes are on the crystal's structure and ground state.", "The gap in r²SCAN is typically 20 to 30% too narrow, by our tests."], "caution": "Some of these results are doubtful; see the notes after them.", "structure": {"cell": {"a": 5.845, "b": 8.259, "c": 5.862, "beta": 90.18}, "sites": [["Ba", "1a", 0.0002, 0, 0.0014], ["Sr", "1a", 0.4896, 0, 0.4873], ["Sr", "1b", 0.4981, 0.5, 0.5337], ["Sr", "1b", 0.9905, 0.5, 0.0411], ["Zr", "2c", 0.4952, 0.2531, 0.0117], ["Zr", "2c", 0.9963, 0.2524, 0.5154], ["O", "1a", 0.5437, 0, 0.0366], ["O", "1a", 0.9279, 0, 0.5099], ["O", "1b", 0.064, 0.5, 0.5087], ["O", "1b", 0.4231, 0.5, 0.9853], ["O", "2c", 0.2226, 0.2294, 0.2386], ["O", "2c", 0.2803, 0.2126, 0.7285], ["O", "2c", 0.7212, 0.2909, 0.2878], ["O", "2c", 0.7764, 0.2862, 0.7926]], "relaxed_in": "r²SCAN", "starting_structure": "a calculated one from the Materials Project"}, "values": {"net_doping_per_cm3": [1e+18, 1e+19, 1e+20, 1e+21], "seebeck_coefficient_microvolt_per_K": {"300 K": [-486, -293, -143, -58], "600 K": [-625, -429, -247, -106], "900 K": [-701, -503, -311, -145]}, "seebeck_coefficient_with_scattering_by_density_of_states_microvolt_per_K": {"300 K": [-409, -217, -64, -28], "600 K": [-520, -324, -149, -58], "900 K": [-597, -400, -214, -88]}, "seebeck_coefficient_by_axis_microvolt_per_K": {"best conducting": {"300 K": [-481, -289, -136, -58], "600 K": [-616, -420, -238, -104], "900 K": [-693, -495, -304, -140]}, "second": {"300 K": [-479, -286, -132, -51], "600 K": [-608, -412, -231, -99], "900 K": [-685, -488, -297, -138]}, "third": {"300 K": [-527, -338, -195, -67], "600 K": [-682, -485, -293, -119], "900 K": [-740, -542, -345, -158]}}, "conductivity_over_relaxation_time_1e18_per_ohm_m_s": {"300 K": [0.04, 0.4, 3.8, 36], "600 K": [0.038, 0.38, 3.7, 36], "900 K": [0.036, 0.36, 3.6, 35]}, "conductivity_over_relaxation_time_by_axis_1e18_per_ohm_m_s": {"best conducting": {"300 K": [0.056, 0.55, 5.1, 44], "600 K": [0.049, 0.49, 4.7, 43], "900 K": [0.045, 0.45, 4.5, 41]}, "second": {"300 K": [0.051, 0.51, 4.6, 35], "600 K": [0.043, 0.43, 4.1, 34], "900 K": [0.039, 0.38, 3.8, 33]}, "third": {"300 K": [0.014, 0.14, 1.8, 30], "600 K": [0.021, 0.21, 2.3, 30], "900 K": [0.025, 0.25, 2.6, 30]}}, "fermi_level_above_the_conduction_band_bottom_eV": {"300 K": [-0.08, -0.01, 0.08, 0.26], "600 K": [-0.22, -0.1, 0.03, 0.24], "900 K": [-0.4, -0.22, -0.03, 0.22]}, "conductivity_mass_in_electron_masses": {"300 K": [0.7, 0.7, 0.74, 0.77], "600 K": [0.74, 0.74, 0.76, 0.79], "900 K": [0.77, 0.77, 0.78, 0.81]}, "seebeck_mass_in_electron_masses": {"300 K": [0.94, 0.97, 1.2, 2.0], "600 K": [1.4, 1.4, 1.5, 1.9], "900 K": [1.7, 1.7, 1.7, 1.9]}, "highest_power_factor_over_relaxation_time_1e10_W_per_m_K2_s": {"300 K": 13, "600 K": 40, "900 K": 73}, "doping_at_that_power_factor_per_cm3": {"300 K": 7e+20, "600 K": 9e+20, "900 K": 1e+21}, "seebeck_coefficient_at_that_power_factor_microvolt_per_K": {"300 K": -72, "600 K": -111, "900 K": -145}, "with_a_coefficient_of_at_least_100_microvolt_per_K": {"highest_power_factor_over_relaxation_time_1e10_W_per_m_K2_s": {"300 K": 11}, "doping_at_that_power_factor_per_cm3": {"300 K": 3e+20}, "seebeck_coefficient_at_that_power_factor_microvolt_per_K": {"300 K": -100}}, "gap_of_these_bands_eV": 5.12}, "ground_state": {"method": "r²SCAN", "program": "dft", "energy_above_hull_meV_per_atom": 9, "magnetic_order": "none"}, "notes_on_the_results": {"notes": ["The bands are r²SCAN's, corrected by a fit to HSE06's own levels at 39 k-points. Near the edges the fit misses a point that is left out of it by about 3 meV, on average.", "The bands have a gap of 5.12 eV, against a gap of 4.12 eV in r²SCAN with spin–orbit coupling.", "Within 0.3 eV of their bottom, the conduction bands have minima at Γ (one valley), at Γ (one valley, 0.08 eV higher), at Γ (one valley, 0.13 eV higher) and at the zone-boundary point k = (0, 0.5, 0) (one valley, in one spin–orbit branch, 0.24 eV higher). Here k is in the reciprocal axes of the conventional cell. Valleys with a barrier of under 15 meV between them count as one. Where the coupling parts the spins, a valley that is named for a point may lie beside it. Where two bands cross, the interpolation can make the crossing look like a valley.", "The sums count the calculated bands' states within 1.2 eV of the band edges, with BoltzTraP2's limit on the Fermi function's argument (fd._FD_XMAX) set to 60. For the second set, our script finds the mean squared velocity at each energy in bins of 0.005 meV, on up to eight randomly shifted k-meshes.", "BoltzTraP2 interpolated the bands from 866 k-points that symmetry leaves distinct, and misses further points near the edges by about 1 meV. The crystal's lattice planes lie up to 8.3 Å apart, so each k-point near a band edge was put on a line of 12 across the zone, at right angles to those planes. As a check, the sums were repeated with lines of half as many, and with a Fourier series that is smoother from one line to the next, each time with other random shifts. That changes the given tables of Seebeck coefficients and conductivities by 3% or less, with a coefficient's size taken as at least 86 μV/K and at most 500.", "The highest power factor is sought among the dopings of 10¹⁷ to 10²¹ per cm³ that give the coefficient the carriers' own sign, and leave the Fermi level within 0.5 eV of the gap. At 900 K it is still rising at one of those limits. At 300 K its coefficient is under 100 μV/K in size, so the carriers' own conduction of heat would leave a poor thermoelectric."]}, "run_times": {"this_property": ["r²SCAN+SOC single point with band energies, 8 runs (20 atoms, 36 k-points): from 19 s (bands at 9 k-points) to 2.2 min (bands at 77 k-points) on 16 vCPUs, summing to 9.7 min.", "Gaussian-process model of a hybrid's correction to the bands, 3 runs: 2 s each on 4 vCPUs (AMD EPYC), summing to 6 s.", "HSE06+SOC single point with band energies, 3 runs (20 atoms, 16 k-points, light settings): from 3.3 min (bands at 9 k-points) to 4.1 min (bands at 12 k-points) on 32 vCPUs (Intel Xeon), summing to 11 min.", "r²SCAN+SOC single point with band energies, 7 runs (20 atoms, 36 k-points): from 2.1 min to 8.7 min (both of those: bands at 80 k-points) on 16 vCPUs (Intel Xeon), summing to 29 min.", "BoltzTraP2, band interpolation and Boltzmann transport, 3 runs (20 atoms, 44 bands): from 51 s to 74 s (both of those: 866 irreducible k-points) on 4 vCPUs (AMD EPYC), summing to 3.1 min.", "BoltzTraP2, band interpolation and search for valleys (20 atoms, 44 bands, 311 irreducible k-points): 6 s on 4 vCPUs (AMD EPYC).", "Together these used 16 vCPU-hours."]}}